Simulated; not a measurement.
{"step": "Al(N(CH3)2)3* + RhCl(CO)2* → Al(N(CH3)2)3Cl* + Rh(CO)2*", "face": "RhAl(110)", "about": "Part of a network of reactions for the thermal atomic layer deposition of RhAl on itself. The slab was cut from the crystal at rev-vdW-DF2's lattice (a = 2.990 Å), and is 6.4 Å thick, with its lowest 50% of atoms held and Al and Rh outermost. In rev-vdW-DF2 it had the lowest surface energy of 8 endings of 5 low-index faces that aren't polar, each in its smallest cell, at chemical potentials midway between those of the film's equilibria with its two neighbouring solids. In rev-vdW-DF2's tests of this slab with Cl, CO and an adatom, a finer k-mesh than the energies' moved an energy of adsorption by up to 0.04 eV (2.3%), a wider cell (where the site was the same) by 0.009 eV (0.5%), and more held layers by 0.06 eV (3.7%), where the percentages are of those energies' mean size.", "method": "Plane-wave PAW DFT in our DFT code. rev-vdW-DF2 made the structures and vibrations, from starts that learned potentials proposed, and r²SCAN+rVV10, optB88-vdW and RPBE are single points on those structures. optB88-vdW is close kin to rev-vdW-DF2, so their agreement shows little, and RPBE has no dispersion, so it binds large fragments too weakly. A star marks what is adsorbed. Each fragment is alone in its cell on a clean face, where a film that grows is crowded and rough. Energies are electronic, with no zero-point energy unless they say so. The slab is Al56Rh56, with its lowest 56 atoms held, in a cell of 1.77 nm² by 25 Å, with a dipole correction. Its k-mesh is 2×2 shifted for structures and 2×2 shifted for energies, which are extrapolated from a Gaussian smearing of 0.2 eV. Each energy had a search for lower electronic states. rev-vdW-DF2's also tested for a magnet, and the other methods have spin only where it found one. Wavenumbers are with the slab held still, so by the reduced mass the stretch of a bond to one of its atoms is too low, by up to about half where that atom is much the lighter. Reactants and products are each at their lowest found, and apart, from runs that aren't among those timed here. For a metal complex that any cycle doses, a whole silane, H2, O2, O3 and N2O, that is only among the forms in which it lands from the gas. Atoms count as bonded within 1.22 times the sum of their covalent radii plus 0.1 Å, and hollows of different stacking aren't told apart.", "search": "The learned potential PET-MAD began 54 scans and 120 guesses with the bonds half made, and refined the lowest, which it also tried at 72 other places. Another learned potential climbed from 32 copies of the lowest tops. DFT tried 4 of the lowest paths, and a lower one may exist. Moves between sites and conformers are taken to be faster than the step. One calculator jumped between all these structures, which is the likely cause of any warning on its trajectory's energy. This is a second and harder search, whose top is given in place of the first one's.", "known_errors": ["Against 15 barriers of small molecules on Ru, Rh, Ir and NiAl, derived from measurements (three are those of functionals that match molecular beams, one of them RPBE), the mean absolute error was 0.41 eV (46% of the mean size) in rev-vdW-DF2, 0.50 (55%) in r²SCAN+rVV10, 0.35 (39%) in optB88-vdW and 0.16 (18%) in RPBE. On average rev-vdW-DF2 put the 7 from the gas 0.56 eV (77%) too low, the 5 splittings on the surface 0.29 eV (31%) too low and the 3 recombinations 0.28 eV (22%) too high. In rev-vdW-DF2, 29 differences between them of over 0.2 eV (0.87 on average) were 58% off, and 86% had the right sign. So rev-vdW-DF2 missed our pass mark (0.2 eV and 25%, with differences under 50% off and 85% right in sign). RPBE met it. Trends between faces are barely tested. No measured case had a halogen, a precursor or a large ligand, or was on Mo or a silicide.", "In all 26 whole reactions that were checked against tabulated enthalpies (of metal halides, carbonyls and RuO₄), all four methods put the way from the gaseous precursor to the film too far uphill, by a mean 1.6 to 1.9 eV a molecule (47% to 57% of the mean size). Their spread doesn't show this error, and how it's shared among the steps is unknown.", "A random 162 steps were searched again on PET-MAD alone, about three times as hard and from another seed. In rev-vdW-DF2 its top was over 0.1 eV lower (about 14% of a typical barrier) in 24, and that much higher in 11. Only 10 of the lower ones were converged saddles that lead to the products, and those were at most 0.5 eV lower.", "As a test of the program alone, VASP made r²SCAN+rVV10 single points on the same structures for 1099 steps of smaller fragments without spin. Its barriers differed from our DFT code's by a mean 0.004 eV (0.6% of their mean size), and by at most 0.03."], "outcome": "The top is a saddle that was converged on DFT's forces, with a negative curvature along its mode. DFT relaxations from its two sides gave the structures before and after it. Those could stop at 0.05 eV/Å, so either may be a shelf and no true minimum.", "top_above_the_reactants_eV": {"rev-vdW-DF2": 0.94, "r²SCAN+rVV10": 1.03, "optB88-vdW": 0.9, "RPBE": 1.06, "range": "0.16 eV, 16% of their mean size (0.13 eV without RPBE)"}, "reaction_energy_eV": {"rev-vdW-DF2": -0.52, "r²SCAN+rVV10": -0.65, "optB88-vdW": -0.53, "RPBE": -0.11, "range": "0.54 eV, 119% of their mean size (0.13 eV without RPBE)", "signs": "agree"}, "rates": {"about": "By transition-state theory, at kT/h over the highest in free energy of the top and the two sides, with no tunnelling, diffusion or count of equivalent paths. Where two fragments meet, a constant is per site, and is to be multiplied by both coverages. The adsorbate's atoms vibrate harmonically on a rigid slab, with imaginary modes and those under 50 cm⁻¹ raised to that, which understates the entropy of what is loosely bound.", "°C": [200, 300, 400], "forward": {"rev-vdW-DF2_zero_point_change_to_the_top_eV": -0.02, "rev-vdW-DF2_prefactor_over_the_top_at_300_°C_per_s": "1.4e+13", "log10_rate_constant_per_s": {"rev-vdW-DF2": [3.3, 5.0, 6.3], "r²SCAN+rVV10": [2.3, 4.3, 5.6], "optB88-vdW": [3.7, 5.3, 6.5], "RPBE": [2.0, 4.0, 5.3], "range": [1.7, 1.3, 1.2], "range_without_RPBE": [1.4, 1.0, 0.9]}}, "backward": {"rev-vdW-DF2_zero_point_change_to_the_top_eV": -0.09, "rev-vdW-DF2_prefactor_over_the_top_at_300_°C_per_s": "1.8e+14", "log10_rate_constant_per_s": {"rev-vdW-DF2": [-0.4, 2.2, 4.1], "r²SCAN+rVV10": [-2.8, 0.3, 2.4], "optB88-vdW": [-0.1, 2.5, 4.3], "RPBE": [2.6, 4.7, 6.2], "range": [5.4, 4.4, 3.8], "range_without_RPBE": [2.7, 2.2, 1.9]}}}, "in_rev-vdW-DF2": {"apart": {"Al(N(CH3)2)3*": "Al to 2 Al and 1 Rh; N to 1 Al (×2)", "RhCl(CO)2*": "Rh to 1 Al and 2 Rh; C to 1 Rh (×2); Cl to 1 Al and 1 Rh", "Al(N(CH3)2)3Cl*": "Al to 2 Al and 1 Rh; N to 1 Al (×2); N to 1 Rh", "Rh(CO)2*": "Rh to 2 Al and 2 Rh; C to 1 Rh (×2)"}, "along_the_path": {"before": {"eV_against_the_top_on_the_structures_mesh": -0.95, "parting_Rh29–Cl34_Å": 2.41, "forming_Al1–Cl34_Å": 5.7, "bonded": "Al to 2 Al and 1 Rh; N to 1 Al (×2); Rh to 2 Al and 2 Rh; C to 1 Rh; Cl to 1 Rh"}, "top": {"eV_against_the_top_on_the_structures_mesh": 0.0, "parting_Rh29–Cl34_Å": 2.96, "forming_Al1–Cl34_Å": 3.03, "bonded": "Al to 2 Al and 1 Rh; N to 1 Al (×2); Rh to 2 Al and 2 Rh; C to 1 Rh; Cl to 1 Rh"}, "after": {"eV_against_the_top_on_the_structures_mesh": -0.69, "parting_Rh29–Cl34_Å": 3.56, "forming_Al1–Cl34_Å": 2.29, "bonded": "Al to 2 Al and 2 Rh; N to 1 Al (×2); Rh to 2 Al and 2 Rh; C to 1 Rh (×2); Cl to 1 Rh"}}, "at_the_top": {"bonds_to_the_slab_Å": {"Al1–Rh(s)": [2.55], "Al1–Al(s)": [2.92, 2.95], "N6–Al(s)": [2.0], "N24–Al(s)": [2.0], "Rh29–Al(s)": [2.41, 2.54], "Rh29–Rh(s)": [2.75, 3.07], "C30–Rh(s)": [2.1], "Cl34–Rh(s)": [2.49]}, "own_bonds_Å": {"Al1–N6": 2.09, "C2–N6": 1.49, "N6–C7": 1.49, "Al1–N15": 1.86, "C11–N15": 1.44, "N15–C16": 1.45, "Al1–N24": 2.08, "C20–N24": 1.49, "N24–C25": 1.48, "Rh29–C30": 1.96, "C30–O31": 1.18, "Rh29–C32": 1.91, "C32–O33": 1.15}, "bader_charge_e": -1.6, "bader_charges_e": {"Al1": 2.24, "C2": 0.29, "N6": -1.44, "C7": 0.28, "C11": 0.35, "N15": -1.3, "C16": 0.35, "C20": 0.29, "N24": -1.45, "C25": 0.3, "Rh29": -0.43, "C30": 0.81, "O31": -1.11, "C32": 0.94, "O33": -1.11, "Cl34": -0.56}, "work_function_eV": {"clean": 5.02, "with_it": 4.71}, "d_band_centre_of_the_bonded_atoms_when_clean_eV": -1.62, "largest_move_of_a_slab_atom_Å": 0.4, "wavenumbers_cm-1": "108i 35 40 47 53 55 62 77 81 85 104 126 142 147 150 152 163 177 189 199 200 213 222 227 233 237 241 274 293 294 318 324 335 342 348 355 372 375 407 431 449 450 455 489 501 550 869 870 957 995 1002 1052 1059 1061 1063 1068 1074 1097 1118 1125 1166 1177 1185 1228 1369 1374 1390 1399 1400 1403 1407 1409 1413 1419 1421 1423 1429 1431 1437 1442 1445 1461 1794 1984 2818 2825 2832 2836 2846 2875 2900 2900 2936 2950 2953 2954 2956 2960 2970 2984 3043 3049", "structure_Å": "Al1 0.00 0.00 2.28; C2 2.77 -1.44 3.08; H3 3.48 -0.70 2.69; H4 3.25 -2.43 3.02; H5 2.58 -1.21 4.15; N6 1.50 -1.45 2.31; C7 0.81 -2.68 2.77; H8 -0.22 -2.74 2.39; H9 0.76 -2.71 3.87; H10 1.36 -3.58 2.42; C11 -2.04 -1.35 3.96; H12 -2.82 -0.81 4.53; H13 -1.87 -2.31 4.49; H14 -2.45 -1.58 2.97; N15 -0.82 -0.58 3.84; C16 -0.24 -0.25 5.12; H17 -0.93 0.34 5.76; H18 0.02 -1.16 5.71; H19 0.69 0.34 5.00; C20 -2.08 1.87 2.94; H21 -2.65 2.78 2.69; H22 -2.04 1.76 4.04; H23 -2.62 1.00 2.55; N24 -0.70 1.95 2.38; C25 -0.05 3.06 3.12; H26 0.94 3.29 2.70; H27 0.08 2.80 4.18; H28 -0.67 3.97 3.05; Rh29 5.52 1.20 1.84; C30 6.89 -0.18 2.03; O31 7.62 -0.61 2.86; C32 5.79 2.49 3.22; O33 6.00 3.31 4.01; Cl34 2.61 1.55 2.20; Al(s) -0.74 2.15 0.40; Al(s) 1.69 -1.36 0.32; Rh(s) -0.71 -0.43 -0.13; Al(s) 6.67 2.25 0.00; Al(s) 4.13 0.38 -0.12; Rh(s) 4.16 3.05 -0.19; Rh(s) 6.64 -0.48 -0.03; Rh(s) 1.73 1.34 -0.13"}}, "notes": ["Whatever has over nine atoms other than H is in a wider cell than the rest. Each energy is taken against its own cell's clean slab."], "run_times": ["a search for a fragment's poses with the learned potential PET-MAD (140 atoms): 8,340 s on 16 vCPUs (Intel Xeon 6975P-C).", "a search for a step's saddles with the learned potential PET-MAD (146 atoms): 11,911 s on 16 vCPUs (AMD EPYC 9755).", "rev-vdW-DF2 search for a saddle and its ends in our DFT code, with the learned potential PET-MAD choosing the steps, 2 runs (146 atoms): 2,208 to 3,619 s each on 16 vCPUs (AMD EPYC 9755).", "rev-vdW-DF2 relaxation of a slab in our DFT code (112 atoms): 67 s on 16 vCPUs (AMD EPYC).", "rev-vdW-DF2 single point on a slab in our DFT code, with a search for lower electronic states, 3 runs (112 to 146 atoms): 44 to 636 s each on 16 vCPUs (AMD EPYC, AMD EPYC 9755).", "r²SCAN+rVV10 single point on a slab in our DFT code, with a search for lower electronic states, 2 runs (112 to 146 atoms): 207 to 361 s each on 16 vCPUs (AMD EPYC, AMD EPYC 9755).", "optB88-vdW single point on a slab in our DFT code, with a search for lower electronic states, 2 runs (112 to 146 atoms): 58 to 105 s each on 16 vCPUs (AMD EPYC, AMD EPYC 9755).", "RPBE single point on a slab in our DFT code, with a search for lower electronic states, 2 runs (112 to 146 atoms): 45 to 97 s each on 16 vCPUs (AMD EPYC, AMD EPYC 9755).", "searches for saddles and their ends with a learned potential, and not DFT (146 atoms): 35 s on one shared H100.", "rev-vdW-DF2 force constants of an adsorbate by finite differences in our DFT code, 6 runs (146 atoms): 1,770 to 2,335 s each on 16 vCPUs (AMD EPYC 9755)."]}